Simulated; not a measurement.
{"material": "Cu₂WS₄ on PbFI", "family": "stacked monolayers of unlike semiconductors", "design": {"first": "PbFI", "second": "Cu2WS4"}, "what": "The band offsets of one monolayer on another. The barrier for an electron is the second sheet's conduction edge less the first's, and for a hole the first's valence edge less the second's. Where a sheet's two faces are of different elements, the one named last faces the other sheet. A polar sheet's free structure may be given either way up. No sheet's stability was tested. Structures are Cartesian, in Å.", "method": "Each free sheet is relaxed in r²SCAN+rVV10 within its structure type, after a rough relaxation in PBEsol. Its band edges against the vacuum are HSE06's, with r²SCAN's shift by spin–orbit coupling. A slightly strained common cell, relaxed in r²SCAN+rVV10, adds the dipole that joining makes. It stands for a twisted or incommensurate stack, on which the spacing and binding depend. The sheets' mixing of states and screening of each other are left out, as are excitons, and an alloy is one ordered cell. All is in VASP, without spin polarisation.", "check_against_measurements": {"summary": "No barrier for electrons was scored against a measurement in this family. Five between dichalcogenides of Mo, W or Pt were missed by 0.07 eV on average (Baranowski 2017, Li 2021, Catanzaro 2023, Zhao 2024, Zhang 2025). The one that was found for another sheet, from MoS₂ into BN, is converted from two measurements for holes that disagree (Xing 2020, Huberich 2026), and the calculation is 1.3 eV under their mean. The barrier for holes failed its check, mostly through doubtful measurements that it missed by up to 2.8 eV, as from WSe₂ into SnS₂ (Zribi 2019). It was 0.4 to 0.5 eV too small into BN from three dichalcogenides (Ulstrup 2019, Sushko 2020, Magorrian 2022), and 0.4 too large from MoSe₂ into PbI₂ (Xiao 2020). From WS₂ into GaS it is 0.97 eV, against 0.58 for stoichiometric GaS and 0.92 for a sulphur-poor film (Lu 2021). The least change below is a guess from those misses. No binding energy was checked.", "properties": {"barrier for electrons": {"bar": "unchecked", "least_change_taken_as_resolved": "0.6 eV"}}, "failed": {"barrier for holes": "an error in a change of 1.12 eV, against a bar of 0.35 and 1.07 for predicting no change, mostly through three doubtful measurements among nine"}}, "caution": "Some of these results are doubtful; see the notes after them.", "first": {"name": "PbFI", "formula": "PbIF", "structure_type": "square, like PbFCl", "edges_against_the_facing_vacuum_eV": {"r2SCAN": {"valence": -6.856, "conduction": -4.096}, "HSE06": {"valence": -7.173, "conduction": -3.957}, "HSE06_with_spin_orbit_shift": {"valence": -6.892, "conduction": -4.119}}, "edges_in_this_cell's_zone": ["0.31 Å⁻¹ from Γ", "Γ"], "gap_eV": 2.774, "least_direct_gap_eV": 3.157, "vacuum_rise_from_far_to_facing_side_eV": 0.0, "before_relaxing": {"symbols": ["I", "Pb", "F", "F", "Pb", "I"], "cell": [[3.944, 0.0, 0.0], [0.0, 3.944, 0.0], [0.0, 0.0, 20.2392]], "positions": [[0.0, 1.972, 7.0], [1.972, 0.0, 8.89], [0.0, 0.0, 10.1196], [1.972, 1.972, 10.1196], [0.0, 1.972, 11.3492], [1.972, 0.0, 13.2392]]}, "relaxed": {"symbols": ["I", "Pb", "F", "F", "Pb", "I"], "cell": [[4.173174, 0.0, 0.0], [0.0, 4.173174, 0.0], [0.0, 0.0, 20.123695]], "positions": [[0.0, 2.086587, 7.0], [2.086587, 0.0, 8.608933], [0.0, 0.0, 10.061847], [2.086587, 2.086587, 10.061847], [0.0, 2.086587, 11.514761], [2.086587, 0.0, 13.123695]]}}, "second": {"name": "Cu2WS4", "formula": "Cu2WS4", "structure_type": "tetrahedra that share edges", "edges_against_the_facing_vacuum_eV": {"r2SCAN": {"valence": -5.864, "conduction": -4.085}, "HSE06": {"valence": -6.38, "conduction": -3.859}, "HSE06_with_spin_orbit_shift": {"valence": -6.376, "conduction": -3.891}}, "edges_in_this_cell's_zone": ["0.82 Å⁻¹ from Γ", "0.06 Å⁻¹ from Γ"], "gap_eV": 2.485, "least_direct_gap_eV": 2.894, "vacuum_rise_from_far_to_facing_side_eV": 0.0, "before_relaxing": {"symbols": ["Cu", "S", "S", "W", "S", "S", "Cu"], "cell": [[5.444, 0.0, 0.0], [0.0, 5.444, 0.0], [0.0, 0.0, 16.394408]], "positions": [[2.722, 0.0, 8.197204], [1.296216, 1.296216, 7.0], [4.147784, 1.296216, 9.394408], [0.0, 0.0, 8.197204], [1.296216, 4.147784, 9.394408], [4.147784, 4.147784, 7.0], [0.0, 2.722, 8.197204]]}, "relaxed": {"symbols": ["Cu", "S", "S", "W", "S", "S", "Cu"], "cell": [[5.394878, 0.0, 0.0], [0.0, 5.394878, 0.0], [0.0, 0.0, 16.58232]], "positions": [[2.697439, 0.0, 8.29116], [1.288428, 1.288428, 7.0], [4.10645, 1.288428, 9.58232], [0.0, 0.0, 8.29116], [1.288428, 4.10645, 9.58232], [4.10645, 4.10645, 7.0], [0.0, 2.697439, 8.29116]]}}, "alignment": "type II, with electrons in PbFI and holes in Cu₂WS₄, 2.20 eV apart", "barriers_from_first_into_second_eV": {"electron": 0.288, "hole": -0.577}, "stack": {"principal_strains": [[0.0111, 0.0111], [-0.0107, -0.0107]], "spacing_A": 3.533, "rigid_binding_meV_per_A2": 10.35, "rise_of_second_sheet_by_the_dipole_eV": 0.061, "before_relaxing": {"symbols": ["I", "Pb", "F", "F", "Pb", "I", "I", "Pb", "F", "F", "Pb", "I", "I", "Pb", "F", "F", "Pb", "I", "I", "Pb", "F", "F", "Pb", "I", "I", "Pb", "F", "F", "Pb", "I", "I", "Pb", "F", "F", "Pb", "I", "I", "Pb", "F", "F", "Pb", "I", "I", "Pb", "F", "F", "Pb", "I", "Cu", "S", "S", "W", "S", "S", "Cu", "Cu", "S", "S", "W", "S", "S", "Cu", "Cu", "S", "S", "W", "S", "S", "Cu", "Cu", "S", "S", "W", "S", "S", "Cu", "Cu", "S", "S", "W", "S", "S", "Cu"], "cell": [[11.934123, 0.0, 0.0], [-0.0, 11.934123, 0.0], [0.0, 0.0, 26.243015]], "positions": [[1.491765, 7.458827, 7.0], [1.491765, 4.475296, 8.608933], [0.0, 5.967062, 10.061847], [2.983531, 5.967062, 10.061847], [1.491765, 7.458827, 11.514761], [1.491765, 4.475296, 13.123695], [4.475296, 10.442358, 7.0], [4.475296, 7.458827, 8.608933], [2.983531, 8.950592, 10.061847], [5.967062, 8.950592, 10.061847], [4.475296, 10.442358, 11.514761], [4.475296, 7.458827, 13.123695], [1.491765, 1.491765, 7.0], [1.491765, 10.442358, 8.608933], [0.0, 0.0, 10.061847], [2.983531, -0.0, 10.061847], [1.491765, 1.491765, 11.514761], [1.491765, 10.442358, 13.123695], [4.475296, 4.475296, 7.0], [4.475296, 1.491765, 8.608933], [2.983531, 2.983531, 10.061847], [5.967062, 2.983531, 10.061847], [4.475296, 4.475296, 11.514761], [4.475296, 1.491765, 13.123695], [7.458827, 7.458827, 7.0], [7.458827, 4.475296, 8.608933], [5.967062, 5.967062, 10.061847], [8.950592, 5.967062, 10.061847], [7.458827, 7.458827, 11.514761], [7.458827, 4.475296, 13.123695], [10.442358, 10.442358, 7.0], [10.442358, 7.458827, 8.608933], [8.950592, 8.950592, 10.061847], [0.0, 8.950592, 10.061847], [10.442358, 10.442358, 11.514761], [10.442358, 7.458827, 13.123695], [7.458827, 1.491765, 7.0], [7.458827, 10.442358, 8.608933], [5.967062, 0.0, 10.061847], [8.950592, -0.0, 10.061847], [7.458827, 1.491765, 11.514761], [7.458827, 10.442358, 13.123695], [10.442358, 4.475296, 7.0], [10.442358, 1.491765, 8.608933], [8.950592, 2.983531, 10.061847], [0.0, 2.983531, 10.061847], [10.442358, 4.475296, 11.514761], [10.442358, 1.491765, 13.123695], [7.470474, 8.523886, 17.951855], [8.147203, 6.760442, 19.243015], [5.653681, 8.007203, 16.660695], [9.857299, 7.330474, 17.951855], [6.900442, 4.26692, 16.660695], [4.40692, 5.513681, 19.243015], [8.663886, 4.943649, 17.951855], [5.083649, 3.750237, 17.951855], [5.760379, 1.986793, 19.243015], [3.266856, 3.233554, 16.660695], [7.470474, 2.556825, 17.951855], [4.513618, 11.427394, 16.660695], [2.020095, 0.740032, 19.243015], [6.277062, 0.17, 17.951855], [2.696825, 10.910711, 17.951855], [3.373554, 9.147267, 19.243015], [0.880032, 10.394028, 16.660695], [5.083649, 9.717299, 17.951855], [2.126793, 6.653745, 16.660695], [11.567394, 7.900506, 19.243015], [3.890237, 7.330474, 17.951855], [0.31, 6.137062, 17.951855], [0.986729, 4.373618, 19.243015], [10.42733, 5.620379, 16.660695], [2.696825, 4.943649, 17.951855], [11.674091, 1.880095, 16.660695], [9.180569, 3.126856, 19.243015], [1.503412, 2.556825, 17.951855], [9.857299, 1.363412, 17.951855], [10.534028, 11.534091, 19.243015], [8.040506, 0.846729, 16.660695], [0.31, 0.17, 17.951855], [9.287267, 9.040569, 16.660695], [6.793745, 10.28733, 19.243015], [11.050711, 9.717299, 17.951855]]}, "relaxed": {"symbols": ["I", "Pb", "F", "F", "Pb", "I", "I", "Pb", "F", "F", "Pb", "I", "I", "Pb", "F", "F", "Pb", "I", "I", "Pb", "F", "F", "Pb", "I", "I", "Pb", "F", "F", "Pb", "I", "I", "Pb", "F", "F", "Pb", "I", "I", "Pb", "F", "F", "Pb", "I", "I", "Pb", "F", "F", "Pb", "I", "Cu", "S", "S", "W", "S", "S", "Cu", "Cu", "S", "S", "W", "S", "S", "Cu", "Cu", "S", "S", "W", "S", "S", "Cu", "Cu", "S", "S", "W", "S", "S", "Cu", "Cu", "S", "S", "W", "S", "S", "Cu"], "cell": [[11.934123, 0.0, 0.0], [0.0, 11.934123, 0.0], [0.0, 0.0, 26.191536]], "positions": [[1.491364, 7.458541, 7.000157], [1.490878, 4.475479, 8.582173], [0.000212, 5.966006, 10.019674], [2.981701, 5.963462, 10.020209], [1.491404, 7.452859, 11.455921], [1.48111, 4.470064, 13.070144], [4.475233, 10.442509, 7.000031], [4.475138, 7.459381, 8.586179], [2.985496, 8.949378, 10.018546], [5.968018, 8.950027, 10.020918], [4.478193, 10.444827, 11.457502], [4.458704, 7.448714, 13.03404], [1.491606, 1.492018, 7.000424], [1.491466, 10.442178, 8.589157], [-0.000716, 0.00153, 10.019997], [2.986457, 0.003162, 10.020127], [1.491257, 1.498285, 11.455334], [1.510637, 10.445974, 12.995645], [4.474697, 4.475037, 7.00039], [4.476249, 1.491019, 8.584868], [2.982553, 2.984079, 10.022923], [5.964653, 2.983604, 10.020057], [4.470154, 4.472624, 11.454701], [4.480714, 1.499962, 13.057428], [7.458565, 7.459085, 7.000432], [7.458278, 4.474293, 8.588905], [5.965837, 5.968323, 10.019968], [8.952474, 5.970792, 10.018878], [7.459053, 7.464128, 11.454031], [7.477358, 4.483339, 12.996754], [10.441747, 10.442193, 7.000483], [10.4428, 7.458479, 8.584105], [8.949637, 8.952056, 10.022351], [-0.002078, 8.950579, 10.018637], [10.437105, 10.438219, 11.455024], [10.44995, 7.466785, 13.044933], [7.45833, 1.491316, 7.0], [7.457218, 10.443223, 8.582704], [5.967217, -0.000733, 10.021128], [8.947459, -0.002723, 10.020546], [7.460518, 1.485961, 11.458161], [7.451554, 10.43615, 13.076769], [10.442372, 4.475271, 7.000204], [10.442046, 1.491872, 8.58644], [8.950844, 2.981592, 10.018473], [0.001437, 2.982486, 10.020001], [10.446958, 4.478768, 11.45569], [10.42491, 1.483801, 13.032006], [7.482265, 8.530548, 17.886045], [8.140158, 6.759078, 19.184429], [5.667148, 7.993179, 16.585022], [9.858255, 7.327632, 17.874839], [6.884135, 4.286237, 16.599675], [4.408024, 5.522652, 19.183634], [8.657256, 4.945898, 17.881072], [5.07737, 3.756084, 17.887208], [5.745099, 1.969852, 19.175691], [3.272414, 3.235206, 16.560329], [7.465854, 2.55626, 17.881109], [4.515211, 11.422602, 16.556929], [2.040892, 0.741971, 19.191536], [6.287829, 0.162809, 17.86385], [2.701726, 10.912749, 17.87528], [3.366205, 9.146657, 19.182352], [0.875918, 10.382264, 16.599287], [5.087815, 9.714727, 17.879407], [2.12315, 6.65683, 16.553326], [11.578992, 7.900091, 19.175361], [3.877432, 7.333439, 17.873751], [0.311165, 6.126863, 17.869984], [0.980107, 4.371052, 19.179581], [10.422741, 5.612006, 16.562313], [2.696164, 4.947056, 17.873342], [11.686396, 1.88956, 16.586421], [9.190579, 3.124021, 19.179567], [1.527122, 2.555818, 17.883391], [9.84998, 1.358561, 17.870544], [10.514471, 11.536289, 19.188165], [8.038556, 0.854246, 16.546757], [0.311779, 0.1728, 17.898106], [9.286268, 9.042422, 16.561472], [6.805827, 10.297496, 19.182635], [11.040672, 9.722815, 17.883247]]}}, "notes_on_the_results": {"warnings": ["One barrier is too near zero for this method to settle the type of alignment."]}, "run_times": ["r²SCAN+rVV10 relaxation of a free sheet in VASP, on 8×8 k-points (6 atoms): 1,431 s on 16 vCPUs (AMD EPYC).", "r²SCAN and HSE06 bands of a free sheet in VASP, on 12×12 k-points (6 atoms): 859 s on 16 vCPUs (AMD EPYC).", "r²SCAN bands of a free sheet with spin–orbit coupling in VASP, on 24×24 k-points (6 atoms): 965 s on 16 vCPUs (AMD EPYC).", "r²SCAN+rVV10 relaxation of a free sheet in VASP, on 6×6 k-points (7 atoms): 570 s on 16 vCPUs (AMD EPYC).", "r²SCAN and HSE06 bands of a free sheet in VASP, on 10×10 k-points (7 atoms): 1,432 s on 16 vCPUs (AMD EPYC).", "r²SCAN bands of a free sheet with spin–orbit coupling in VASP, on 20×20 k-points (7 atoms): 1,313 s on 16 vCPUs (Intel Xeon).", "r²SCAN+rVV10 search for the stack's spacing in VASP, on 2×2 k-points (83 atoms): 1,520 s on 60 vCPUs (Intel Xeon).", "r²SCAN+rVV10 relaxation of the stack in VASP, on 2×2 k-points (83 atoms): 2,204 s on 60 vCPUs (Intel Xeon).", "r²SCAN+rVV10 energy and dipole of the stack in VASP, on 2×2 k-points (83 atoms): 1,015 s on 60 vCPUs (AMD EPYC).", "r²SCAN+rVV10 energy and dipole of the stack's lower sheet in VASP, on 2×2 k-points (48 atoms): 455 s on 60 vCPUs (AMD EPYC).", "r²SCAN+rVV10 energy and dipole of the stack's upper sheet in VASP, on 2×2 k-points (35 atoms): 802 s on 60 vCPUs (AMD EPYC)."]}